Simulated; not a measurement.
{"formula": "Li3PdSc3O8", "space_group": "R-3m", "property": "refractive index and optical absorption", "method": {"name": "r²SCAN by independent particles, moved to HSE06's gap, without excitons, local fields, phonons or spin–orbit coupling", "program": "dft", "known_error": "In our tests on 54 crystals with direct gaps over 1.2 eV, it missed the refractive index measured below the gap by 3% on average, while Abbe numbers were about a quarter too high, and absorption near the edge was often only half the measured."}, "notes": ["If this gap lies between the filled and the empty d levels of Pd, excitations within that shell can absorb light far below it.", "The onsets share the error of HSE06's gap. We have no test on such crystals, and in our tests on nine compounds of Pd, Pt or Ir without moments, none an oxide, fluoride or chloride, HSE06 missed the measured gap by 0.3 eV on average, either way.", "Coordinates of k are in the reciprocal axes of the conventional cell.", "The remaining notes are on the crystal's structure and ground state.", "In our tests on compounds of Rh, Ir, Pd, Pt or Au with oxygen or a halogen, the gap in r²SCAN was typically 30 to 50% narrower than HSE06's, which may itself be too wide."], "structure": {"cell": {"a": 6.159, "c": 14.571}, "sites": [["Li", "9d", 0.5, 0, 0.5], ["Pd", "3a", 0, 0, 0], ["Sc", "9e", 0.5, 0, 0], ["O", "6c", 0, 0, 0.2584], ["O", "18h", 0.159, 0.841, 0.0757]], "relaxed_in": "r²SCAN", "starting_structure": "a calculated one from the Alexandria database"}, "values": {"refractive_index_at_long_wavelengths": 2.07, "electronic_permittivity": 4.3, "refractive_index_at_589_nm": 2.14, "refractive_index_at_589_nm_by_polarisation": {"across c": 2.2, "along c": 2.0}, "birefringence_at_long_wavelengths": 0.177, "birefringence_at_589_nm": 0.199, "abbe_number": 22, "onset_of_direct_absorption_at_1_per_μm_eV": 4.02, "onset_above_band_gap_eV": 0.52, "onset_of_direct_absorption_at_10_per_μm_eV": 4.52, "direct_absorption_at_589_nm_per_μm": 0, "efficiency_of_an_ideal_solar_cell_0.5_μm_thick_by_direct_absorption_percent": 0.2}, "ground_state": {"method": "r²SCAN", "program": "dft", "energy_above_hull_meV_per_atom": 59, "magnetic_order": "none"}, "notes_on_the_results": {"notes": ["Every transition is moved up by 1.39 eV, which makes the least direct gap 3.55 eV, as in HSE06. The band gap in HSE06 is 3.50 eV, and without phonons nothing is absorbed between the two.", "The transition across r²SCAN's least direct gap, at the zone-boundary point k = (0, 0.5, 1), is forbidden or nearly so: its Kane energy 2|p|²/m is under 0.01 eV. The first transition at that point whose mean Kane energy is 1 eV or more lies 1.96 eV higher.", "Direct absorption that is under 1 per μm, but can still matter in a thick piece, begins at the least direct gap of 3.55 eV.", "Some polarisation reaches 1 per μm at 3.96 eV, and at 4.14 eV all of them do, a spread of 0.18 eV. By axis, it is first reached at 3.96 eV across c and 4.14 eV along c.", "Up to 11 eV, the mean ε₂, smoothed by 0.1 eV, has peaks of 6.0 at 5.7 eV, 4.6 at 7.7 eV, 5.4 at 9.7 eV and 5.8 at 10.5 eV."]}, "run_times": {"this_property": ["HSE06 single point (15 atoms, 4×4×4 k-mesh): 23 s on 16 vCPUs (Intel Xeon).", "r²SCAN single point with independent-particle optics (15 atoms, 5×5×5 k-mesh, 113 bands, k·p interpolation between the k-points): 59 s on 4 vCPUs (Intel Xeon).", "r²SCAN single point with independent-particle optics (15 atoms, 5×5×5 k-mesh, 1 k-point for the optics, 41 empty bands): 16 s on 4 vCPUs (Intel Xeon).", "Together these used 11 vCPU-minutes."]}}